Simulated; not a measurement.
{"formula": "VCr5Mn6", "space_group": "Cmmm", "property": "orbital make-up of the electronic states", "method": {"name": "r²SCAN, with Löwdin's projections of the states", "program": "our DFT code", "known_error": "In our tests on 61 crystals, our DFT code and VASP agreed within 0.05 eV on a centre and 1 point on a share nine times in ten, but another choice of orbitals often changes a share by 10 to 60% of itself, and typically moves a centre by 0.1 eV, or by 0.3 for an early metal's d and 0.7 for a metal's p."}, "notes": ["Our DFT code projects the states on free atoms' orbitals, made orthogonal by Löwdin's method, and our own script averages over energy, so counts and shares are approximate.", "A shell's centre is the mean energy of the middle 80% of its filled states, over all its element's atoms, and its marks are the means around their 10% and 90% points. Its count includes its share of the bonds, so a formally empty shell has one too.", "Energies are from the Fermi level, and states are counted down to −12 eV, or −17 for V 3d and Cr 3d. A shell may have gaps between its marks, so its centre is a mean and needn't be a level. Weight in a distant band can pull a mark far out, and the centre too.", "Densities of states are of both spins, and are converged to about 5%, except beside narrow peaks and in dips. Those at the Fermi level are averaged over about 0.1 eV, so beside a steep edge they take in its tail.", "The rest of the states lies in shells that aren't named, such as most elements' outer s, or in no orbital, as between the atoms. Most metals' empty p shells aren't projected on, so their neighbours' counts and shares take in part of that weight.", "The remaining notes are on the crystal's structure and ground state.", "r²SCAN puts the magnetic metals Cr, Fe and Co too low in energy beside many of their compounds, so one that has been made can seem unstable, most of all where that element is among its competing phases.", "r²SCAN can give a metal moments that are too large, or that the real one lacks, and can choose the wrong order.", "r²SCAN's large moments on Cr or Mn made several metals' volumes over 5% too large in our tests."], "structure": {"cell": {"a": 4.289, "b": 12.87, "c": 6.093}, "sites": [["V", "2a", 0, 0, 0], ["Cr", "2d", 0, 0, 0.5], ["Cr", "4i", 0, 0.3319, 0], ["Cr", "4j", 0, 0.3333, 0.5], ["Mn", "4l", 0, 0.5, 0.2476], ["Mn", "8n", 0, 0.1657, 0.2488]], "relaxed_in": "r²SCAN", "starting_structure": "a calculated one from the Alexandria database"}, "values": {"filled_shells": {"V 3d": {"electrons_per_atom": 4.0, "centre_eV": -2.04, "lower_mark_eV": -4.1, "upper_mark_eV": -1.0}, "Cr 3d": {"electrons_per_atom": 5.1, "centre_eV": -2.78, "lower_mark_eV": -4.3, "upper_mark_eV": -1.2}, "Mn 3d": {"electrons_per_atom": 5.6, "centre_eV": -3.5, "lower_mark_eV": -4.6, "upper_mark_eV": -1.9}}, "states_at_the_fermi_level_per_eV_per_atom": 0.52, "mean_states_per_eV_per_atom_in_ranges_from_the_fermi_level": {"−1.5 to 0 eV": 0.53, "−0.3 to 0 eV": 0.42, "0 to 0.3 eV": 0.67, "0 to 1.5 eV": 1.41}, "shares_at_the_fermi_level_percent": {"Cr 3d": 55, "Mn 3d": 19, "V 3d": 5, "the rest": 22}, "states_at_the_fermi_level_per_eV_per_atom_of_its_element": {"V 3d": 0.31, "Cr 3d": 0.68, "Mn 3d": 0.19}}, "ground_state": {"method": "r²SCAN", "program": "our DFT code", "energy_above_hull_meV_per_atom": 2, "magnetic_order": "ferrimagnetic"}, "notes_on_the_results": {"notes": ["Within 1.5 eV of the Fermi level the density of states, per eV and atom and averaged over about 0.1 eV, is highest (2.18) at +0.85 eV. Within 1.5 eV of the Fermi level it is lowest (0.29) at −0.50 eV."]}, "run_times": {"this_property": ["Our DFT code, r²SCAN single point with density of states (12 atoms, 486 k-points, 2,816-point k-mesh for the density of states, spin-polarised): 83 s on 16 vCPUs (AMD EPYC)."]}}